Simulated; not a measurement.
{"formula": "ZrNb7", "space_group": "R-3m", "property": "electric field gradients and quadrupole couplings", "method": {"name": "r²SCAN", "program": "dft", "known_error": "In our tests on 74 crystals, 83 quadrupole couplings of various elements lay typically 10% from the measured ones, and within 25% four times in five, though small ones can be far off."}, "notes": ["The gradients are for atoms at rest. Vzz is the tensor's principal value of largest size. A coupling is the size of eQVzz/h, for the isotope's tabulated quadrupole moment Q (Stone, IAEA, INDC(NDS)-0833, 2021). A site's number counts its element's sites in the structure's order."], "caution": "Some of these results are doubtful; see the notes after them.", "structure": {"cell": {"a": 9.436, "c": 11.557}, "sites": [["Zr", "6c", 0, 0, 0.1285], ["Nb", "6c", 0, 0, 0.3788], ["Nb", "18h", 0.1642, 0.8358, 0.4571], ["Nb", "18h", 0.1637, 0.8363, 0.7072]], "relaxed_in": "r²SCAN", "starting_structure": "a calculated one from the Alexandria database"}, "values": {"sites": {"Zr": {"Vzz_1e21_V_per_m2": 3.03, "asymmetry": 0.0, "isotope": "91Zr", "quadrupole_coupling_size_MHz": 12.9, "highest_NQR_line_MHz": 3.87}, "Nb1": {"Vzz_1e21_V_per_m2": 2.69, "asymmetry": 0.0, "Vzz_axis": "along c (along its bonds to Nb and Zr)", "isotope": "93Nb", "quadrupole_coupling_size_MHz": 20.8, "highest_NQR_line_MHz": 3.47}, "Nb2": {"Vzz_1e21_V_per_m2": 2.61, "asymmetry": 0.04, "Vzz_axis": "along its bonds to Nb and Zr", "isotope": "93Nb", "quadrupole_coupling_size_MHz": 20.2, "highest_NQR_line_MHz": 3.37}, "Nb3": {"Vzz_1e21_V_per_m2": 3.1, "asymmetry": 0.37, "Vzz_axis": "at right angles to c", "isotope": "93Nb", "quadrupole_coupling_size_MHz": 24.0, "highest_NQR_line_MHz": 3.95}}}, "ground_state": {"method": "r²SCAN", "program": "dft", "energy_above_hull_meV_per_atom": 46, "magnetic_order": "none"}, "notes_on_the_results": {"notes": ["By Löwdin's projections, Nb1's d orbitals hold 4.37 electrons, and dxy + dx²−y² − (dxz + dyz)/2 − dz² is 0.00, with z along the axis of Vzz; Nb2's d orbitals hold 4.35 electrons, and dxy + dx²−y² − (dxz + dyz)/2 − dz² is 0.00, with z along the axis of Vzz; Nb3's d orbitals hold 4.35 electrons, and dxy + dx²−y² − (dxz + dyz)/2 − dz² is 0.00, with z along the axis of Vzz. These counts move charge from anions to cations, so they compare only between sites with like neighbours, and to about 0.03 electron. A positive imbalance makes Vzz more positive, but uneven p orbitals, which aren't counted, often outweigh it.", "At Zr, a coarser mesh of k-points may change the gradient by up to a quarter, or by 0.04 × 10²¹ V/m² where it is small."]}, "run_times": {"this_property": ["r²SCAN single point with electric field gradients, 2 runs (16 atoms): 10 s (686 k-points) and 12 s (500 k-points) on 16 vCPUs (AMD EPYC).", "r²SCAN single point (16 atoms, 500 k-points): 17 s on 16 vCPUs (AMD EPYC).", "Together these used 10 vCPU-minutes."]}}